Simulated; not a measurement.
{"formula": "MgSiAsP", "space_group": "I2_12_12_1", "property": "elastic stiffness", "method": {"name": "r²SCAN, from the stresses under strains of about 1% with the atoms relaxed, at 0 K", "program": "dft", "known_error": "In our tests of r²SCAN on semiconductors and insulators without moments, the bulk modulus was typically 6% from the measured one (167 crystals), and the shear modulus 4%, mostly too high (57)."}, "notes": ["The constants are the independent ones, in Voigt's notation, with x along a and y in the plane of a and b.", "The first three moduli are a polycrystal's, as Hill's means of Reuss's and Voigt's bounds, and they give the sound speeds and the Debye temperature. The hydrostatic bulk modulus is a single crystal's, in the limit of zero pressure. The minimum conductivity is Cahill's estimate of what vibrations alone would carry in the same solid fully disordered, at high temperature, and isn't the crystal's.", "An elastically stable crystal can still have unstable vibrations.", "The remaining notes are on the crystal's structure and ground state.", "The gap in r²SCAN is typically 20 to 30% too narrow, by our tests."], "values": {"bulk_modulus_GPa": 71.8, "shear_modulus_GPa": 34.9, "young_modulus_GPa": 90.2, "poisson_ratio": 0.29, "elastically_stable": true, "elastic_constants_GPa": {"C11": 115, "C12": 49.2, "C13": 59.5, "C22": 118, "C23": 59.6, "C33": 82.2, "C44": 51.3, "C55": 52.0, "C66": 40.0}, "density_g_per_cm3": 2.98, "hydrostatic_bulk_modulus_GPa": 71.1, "bulk_modulus_bounds_GPa": [71.1, 72.5], "shear_modulus_bounds_GPa": [31.3, 38.5], "universal_anisotropy_index": 1.2, "bulk_over_shear_modulus": 2.06, "young_moduli_along_x_y_z_GPa": [71.8, 74.8, 39.5], "linear_compressibilities_along_x_y_z_per_TPa": [3.54, 3.37, 7.16], "longitudinal_sound_speed_km_per_s": 6.31, "transverse_sound_speed_km_per_s": 3.43, "mean_sound_speed_km_per_s": 3.82, "debye_temperature_K": 406, "minimum_lattice_thermal_conductivity_W_per_m_K": 0.93}, "structure": {"cell": {"a": 5.78, "b": 5.853, "c": 10.44}, "sites": [["Mg", "4c", 0, 0.25, 0.1172], ["Si", "4c", 0, 0.25, 0.621], ["As", "4a", 0.2838, 0, 0.25], ["P", "4b", 0.25, 0.5452, 0]], "relaxed_in": "r²SCAN", "starting_structure": "a calculated one, made by putting other elements into a structure from the Materials Project or the Crystallography Open Database and relaxing it with the learned potential PET-OMat"}, "ground_state": {"method": "r²SCAN", "program": "dft", "energy_above_hull_meV_per_atom": 5, "magnetic_order": "none"}, "run_times": {"this_property": ["r²SCAN relaxation in a fixed cell for the elastic constants, 6 runs (8 atoms, 5×5×5 k-mesh, 5 steps): 10 to 14 s each on 16 vCPUs (AMD EPYC), summing to 76 s.", "r²SCAN relaxation in a fixed cell for the elastic constants (8 atoms, 5×5×5 k-mesh, 2 steps): 15 s on 4 vCPUs (AMD EPYC).", "Together these used 21 vCPU-minutes."]}}